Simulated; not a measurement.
{"formula": "TiMnCo2", "space_group": "P4/mmm", "property": "optical response and colour of a metal", "method": {"name": "r²SCAN", "program": "dft", "known_error": "In our tests on 21 metals, its reflectance near 633 nm missed the measured one by 4 percentage points in the median, but by 19 to 28 in copper, TiN and AuAl₂, and in an earlier test by 38 in VN."}, "notes": ["The spectrum is that of independent particles, without local fields or spin–orbit coupling. The free electrons' damping isn't calculated, but taken as 0.1 eV. The transitions between bands are smeared by 0.1 eV, and their lifetimes, which would smooth peaks and dips, are left out.", "A reflectance is a flat surface's at normal incidence, and the colour is that of its mirror reflection in daylight. They and ε are means over polarisations. The film is free-standing and has that mean ε, and the sunlight is AM1.5G. The sphere is far smaller than the wavelength, and a value for a range is a mean over photon energy.", "These are the figures of the magnetic order that is given, and can change much with that order. The plasma energy and colour can be far off if the moments are false.", "The lowest plasmon is taken as the first energy at which ε₁ rises through zero with an ε₂ under 2, or under 5 if that zero is sharp. The strongest peak of energy loss can lie far higher. Over 8 eV ε₁ often grazes zero, so the plasmon can be many eV wide, and another zero could have counted. Its energy hasn't been tested against measurement.", "The remaining notes are on the crystal's structure and ground state.", "r²SCAN can give a metal moments that are too large, or that the real one lacks, and can choose the wrong order."], "structure": {"cell": {"a": 4.069, "c": 3.014}, "sites": [["Ti", "1a", 0, 0, 0], ["Mn", "1c", 0.5, 0.5, 0], ["Co", "2e", 0, 0.5, 0.5]], "relaxed_in": "r²SCAN", "starting_structure": "a calculated one from the Open Quantum Materials Database"}, "values": {"unscreened_plasma_energy_of_free_electrons_eV": 3.43, "least_unscreened_plasma_energy_over_polarisations_eV": 2.94, "polarisation_of_plasmon_and_onset": "across c", "lowest_plasmon_eV": 15.72, "interband_onset_eV": null, "reflectance_percent": {"450 nm": 58, "550 nm": 57, "633 nm": 54, "650 nm": 53}, "permittivity_at_633_nm": {"ε1": 23, "ε2": 26}, "interband_ε2": {"0.5 eV": 18, "0.75 eV": 29, "1 eV": 27, "1.25 eV": 19, "1.5 eV": 18, "2 eV": 27, "3 eV": 25, "5 eV": 8.0}, "colour_CIELAB": {"L*": 80, "a*": -2, "b*": -1, "C*": 2}, "sunlight_absorbed_by_an_opaque_piece_percent": 46, "daylight_through_a_10_nm_film_percent": 13, "width_of_hyperbolic_range_eV": 0.0, "absorption_of_a_small_sphere_in_water_um2_per_um3": {"400 to 700 nm": 7.6, "700 to 1350 nm": 3.8}, "mean_interband_ε2_from_800_to_2500_nm": 23}, "ground_state": {"method": "r²SCAN", "program": "dft", "energy_above_hull_meV_per_atom": 0, "magnetic_order": "ferrimagnetic"}, "notes_on_the_results": {"notes": ["The free electrons' plasma energy is 3.43 eV (3.7 across c and 2.9 along c). The plasmon is given for light polarised across c, where the crystal conducts best. That polarisation's ε₁ first rises through zero at 0.54 eV, but with an ε₂ of 34 that is too damped to count as a plasmon. The lowest zero that is sharp, or has little loss, is the plasmon at 15.72 eV.", "Up to 8 eV, the mean ε₂ of the transitions between bands has local peaks of 31 at 0.8 eV and 33 at 2.3 eV. For light polarised across c, the ε₂ of the transitions between bands is already over 1 at 0.3 eV, the lowest energy that is looked at, so no onset is given. A clear window, in which it stays under 1 just above the plasmon, is looked for only where the plasmon lies under 5 eV.", "The absorption of a small sphere of it in water has no strong, clear peak between 0.5 and 5 eV, but rises to 53 μm² per μm³ by 5 eV. The sphere's plasmon needs ε₁ near −3.5 and a small ε₂.", "From 3.09 eV to 3.30 eV, ε₁ is negative for one polarisation and positive for another, and that is the widest of several such stretches. But to count as hyperbolic it has to be larger in size than ε₂ in both, and no such range is 0.05 eV wide. Within that stretch it comes nearest at 3.21 eV, where ε is 1.3 + 24i across c and −1.7 + 28i along c."]}, "run_times": {"this_property": ["r²SCAN single point with independent-particle optics (4 atoms, 4,312 k-points, 37 empty bands, k·p interpolation between the k-points, spin-polarised): 12 min on 4 vCPUs (AMD EPYC)."]}}